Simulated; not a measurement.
{"formula": "Sr3Ga3Al2", "space_group": "Pnma", "property": "plasma frequency and Fermi velocity", "method": {"name": "r²SCAN", "program": "The DFT code and BoltzTraP2 26.3.1", "known_error": "In our tests on 28 metals, its plasma frequencies missed the measured ones by 13% in the median and were mostly too high, most of all in the magnets Fe and FeSn, at 1.7 and 2.6 times the measured."}, "notes": ["BoltzTraP2 interpolated the bands from 840 irreducible k-points. The sums over the Fermi surface are at 300 K, without spin–orbit coupling. The plasma frequency is Drude's, unscreened. All electrons are taken to have one mean free path λ, which isn't calculated. Correlations that make electrons heavier are left out."], "values": {"plasma_frequency_eV": 2.28, "rms_fermi_velocity_1e5_m_per_s": 3.49, "resistivity_times_mean_free_path_1e-16_ohm_m2": 35.3, "lowest_plasma_frequency_eV": 1.93, "highest_plasma_frequency_eV": 2.63, "resistivity_times_mean_free_path_along_best_axis_1e-16_ohm_m2": 25.8, "resistivity_times_mean_free_path_along_worst_axis_1e-16_ohm_m2": 52.9}, "structure": {"cell": {"a": 8.563, "b": 15.535, "c": 6.327}, "sites": [["Sr", "4c", 0.1888, 0.25, 0.0991], ["Sr", "8d", 0.0424, 0.1094, 0.6274], ["Ga", "4c", 0.3317, 0.25, 0.5778], ["Ga", "8d", 0.187, 0.0372, 0.1224], ["Al", "8d", 0.1045, 0.5966, 0.8883]], "relaxed_in": "r²SCAN", "starting_structure": "a calculated one from the Alexandria database"}, "ground_state": {"method": "r²SCAN", "program": "dft", "energy_above_hull_meV_per_atom": 35, "magnetic_order": "none"}, "notes_on_the_results": {"notes": ["The plasma frequency is 2.63 eV along a, 2.23 along c and 1.93 along b, with a root mean square of 2.28. On their own k-mesh, these sums have 0.43 states per eV and atom at the Fermi level.", "The resistivity times λ is 25.8 × 10⁻¹⁶ Ω m² along a, 36.6 along c and 52.9 along b, with a harmonic mean of 35.3.", "The remaining notes are on the crystal's structure and ground state.", "Another structure of this formula, one from Alexandria in space group Cmcm, lies 19 meV per atom below the crystal."]}, "run_times": {"this_property": ["r²SCAN single point with band energies, 9 runs (32 atoms, 60 k-points): from 39 s (bands at 28 k-points) to 4.6 min (bands at 840 k-points) on 16 vCPUs (Intel Xeon), summing to 23 min.", "BoltzTraP2, band interpolation and Boltzmann transport, 5 runs (32 atoms): from 3 s (12 bands, 28 irreducible k-points) to 6 s (12 bands, 840 irreducible k-points) on 4 vCPUs (AMD EPYC), summing to 18 s.", "Together these used 6.2 vCPU-hours."]}}